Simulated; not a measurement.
{"formula": "Sr4SnS5", "space_group": "I4", "property": "piezoelectric response", "method": {"name": "r²SCAN+rVV10, from the Berry phases and stresses of strained cells, the Born charges and the vibrations at Γ, at 0 K, with the response to a field in r²SCAN", "program": "dft", "known_error": "In our tests of r²SCAN on three crystals like wurtzite, d₃₃ was 2 to 20% from the measured one, and a soft crystal's coefficients, or those whose electrons' and atoms' parts largely cancel, can be much further off."}, "notes": ["The coefficients are the independent ones of one domain, in Voigt's notation, with x along a and y in the plane of a and b. e is for a held strain, and d for a free crystal. Both change sign in the inverted crystal.", "The values leave out spin–orbit coupling.", "The remaining notes are on the crystal's structure and ground state.", "The gap in r²SCAN+rVV10 is typically 20 to 30% too narrow, by our tests."], "values": {"largest_longitudinal_e_C_per_m2": 0.18, "largest_longitudinal_d_pC_per_N": 2.3, "largest_shear_d_pC_per_N": 5.9, "size_of_hydrostatic_d_pC_per_N": 1.8, "largest_longitudinal_g_mV_m_per_N": 14.7, "largest_thickness_coupling_k2_percent": 0.2, "largest_shear_thickness_coupling_k2_percent": 0.2, "largest_clamped_film_e31f_C_per_m2": 0.18, "largest_harvesting_figure_GPa": 0.16, "e_C_per_m2": {"e14": 0.12, "e15": -0.1, "e31": -0.04, "e33": -0.18}, "d_pC_per_N": {"d14": 5.9, "d15": -4.9, "d31": -0.1, "d33": -1.5}, "elastic_constants_GPa": {"C11": 113, "C12": 28.0, "C13": 17.1, "C33": 119, "C44": 21.1, "C66": 33.8, "C16": -14.7}}, "structure": {"cell": {"a": 9.461, "c": 6.015}, "sites": [["Sr", "8c", 0.1014, 0.2993, 0], ["Sn", "2a", 0, 0, 0.4887], ["S", "2a", 0, 0, 0.0578], ["S", "8c", 0.0999, 0.3, 0.4983]], "relaxed_in": "r²SCAN+rVV10", "starting_structure": "a calculated one from the Alexandria database"}, "ground_state": {"method": "r²SCAN+rVV10", "program": "dft", "energy_above_hull_meV_per_atom": 24, "magnetic_order": "none"}, "notes_on_the_results": {"notes": ["The longitudinal e is largest in size along c, at −0.18 C/m². Of that, +0.24 comes from the electrons with the atoms held, and −0.42 from the atoms' shifts.", "A plate's most nearly longitudinal thickness vibration has a coupling k² of up to 0.2%, with the plate's normal along c. Along it, the static permittivity with the cell held is 13.0, and the stiffness against stretching is 119 GPa. A shear thickness vibration's k² is up to 0.2%, with the normal along any direction normal to c. Its motion is along (x, y, z) = (0.00, 0.00, 1.00) if the normal lies along x, with an e of 0.10 C/m² in size and a stiffness at zero field of 21.1 GPa. The static permittivity along that normal is 24.1.", "In a film that its substrate holds in the plane, the transverse coefficient e₃₁,f, which is the charge on its faces for a stretch in the plane, is up to 0.18 C/m² in size, with the film's normal along (x, y, z) = (0.66, 0.66, 0.36). With that normal, e₃₁,f is +0.18 C/m² for a stretch along (x, y, z) = (−0.63, 0.23, 0.74), against −0.06 for one across that. Of the +0.18, +0.02 comes from the electrons with the atoms held, and +0.16 from the atoms' shifts, to which the vibration at 62 cm⁻¹ (69% Sn, 18% Sr and 13% S, by kinetic energy) gives +0.34. The harvesting figure e₃₁,f²/ε is up to 0.16 GPa, with the normal along (x, y, z) = (0.65, 0.65, 0.40), where the film's relative permittivity is 22.4.", "In size, the largest longitudinal d is 2.3 pC/N, along any direction 47° from c. The largest voltage coefficient g of a plate with electrodes on its faces, which is d over the free crystal's permittivity, both along its normal, is 14.7 mV m/N, along any direction 33° from c. The largest shear coefficient of any cut is 5.9 pC/N in size, with the field along any direction normal to c, and the shear in the plane normal to the field. The hydrostatic coefficient, which is the polarisation that an equal pressure on all sides gives, is 1.8 pC/N in size. For a field along the polar axis, in whichever sense gives the larger result, the least of the three principal strain coefficients is 0.1 pC/N. That is no further from zero than its error of 0.8 pC/N, so its sign isn't settled."]}, "run_times": {"this_property": ["r²SCAN+rVV10 finite-difference Γ-point phonons with their ground state (10 atoms, 48 k-points): 59 s on 16 vCPUs (Intel Xeon).", "r²SCAN DFPT permittivity and Born charges with their ground state (10 atoms, 48 k-points, 192-point k-mesh for the density and further k-points of its own for the field's response): 54 s on 16 vCPUs (AMD EPYC).", "r²SCAN+rVV10 single point with Berry-phase polarisation, 5 runs (10 atoms, 4×4×4 k-mesh): 18 to 40 s each on 4 vCPUs (Intel Xeon), summing to 2.5 min.", "Together these used 40 vCPU-minutes."]}}